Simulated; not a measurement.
{"formula": "Ca2AgZn3", "space_group": "Fmmm", "property": "plasma frequency and Fermi velocity", "method": {"name": "r²SCAN", "program": "The DFT code and BoltzTraP2 26.3.1", "known_error": "In our tests on 28 metals, its plasma frequencies missed the measured ones by 13% in the median and were mostly too high, most of all in the magnets Fe and FeSn, at 1.7 and 2.6 times the measured."}, "notes": ["BoltzTraP2 interpolated the bands from 6293 irreducible k-points. The sums over the Fermi surface are at 300 K, without spin–orbit coupling. The plasma frequency is Drude's, unscreened. All electrons are taken to have one mean free path λ, which isn't calculated. Correlations that make electrons heavier are left out."], "structure": {"cell": {"a": 7.617, "b": 8.961, "c": 15.532}, "sites": [["Ca", "8f", 0.25, 0.25, 0.25], ["Ca", "8g", 0.2451, 0, 0], ["Ag", "8i", 0, 0, 0.167], ["Zn", "8i", 0, 0, 0.3366], ["Zn", "16m", 0, 0.245, 0.4182]], "relaxed_in": "r²SCAN", "starting_structure": "a calculated one from the Alexandria database"}, "values": {"plasma_frequency_eV": 5.12, "rms_fermi_velocity_1e5_m_per_s": 7.22, "resistivity_times_mean_free_path_1e-16_ohm_m2": 14.8, "lowest_plasma_frequency_eV": 4.8, "highest_plasma_frequency_eV": 5.28, "resistivity_times_mean_free_path_along_best_axis_1e-16_ohm_m2": 13.7, "resistivity_times_mean_free_path_along_worst_axis_1e-16_ohm_m2": 16.3}, "ground_state": {"method": "r²SCAN", "program": "dft", "energy_above_hull_meV_per_atom": 28, "magnetic_order": "none"}, "notes_on_the_results": {"notes": ["The plasma frequency is 5.28 eV along c, 5.26 along a and 4.80 along b, with a root mean square of 5.12. On their own k-mesh, these sums have 0.42 states per eV and atom at the Fermi level.", "The resistivity times λ is 13.7 × 10⁻¹⁶ Ω m² along c, 14.7 along a and 16.3 along b, with a harmonic mean of 14.8.", "The remaining notes are on the crystal's structure and ground state.", "Another structure of this formula, one from the Materials Project in space group Cm, lies 27 meV per atom below the crystal."]}, "run_times": {"this_property": ["r²SCAN single point with band energies, 15 runs (12 atoms, 189 k-points): from 12 s (bands at 56 k-points) to 93 s (bands at 1,574 k-points) on 16 vCPUs, summing to 11 min.", "BoltzTraP2, band interpolation and Boltzmann transport, 5 runs (12 atoms, 8 bands): from 5 s (56 irreducible k-points) to 35 s (2,357 irreducible k-points) on 4 vCPUs (Intel Xeon), summing to 69 s.", "BoltzTraP2, band interpolation and Boltzmann transport (12 atoms, 8 bands, 6,293 irreducible k-points): 2.3 min on 32 vCPUs (AMD EPYC).", "Together these used 4.3 vCPU-hours."]}}